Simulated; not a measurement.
{"material": "ErSi on BP(110)", "family": "semiconductors under one contact", "design": {"semiconductor": "BP", "face": "(110)", "contact": "ErSi"}, "name": "ErSi on BP(110)", "semiconductor": "BP", "semiconductor_face": "(110)", "contact": "ErSi", "contact_structure": "CrB type", "contact_space_group": "Cmcm", "spin": "none, so any magnetic order is left out", "terminating_element": null, "segregated_element": null, "method": "Periodic cells of alternating semiconductor and contact, each with two interfaces and its own orientation of the contact, which takes the strain. The learned potential PET-MAD chose each cell's endings and arrangement. Our DFT code then relaxed all but the semiconductor's middle in r²SCAN (PAW, 480 eV). A barrier joins r²SCAN's Fermi level to the bulk's HSE06 band edges through the electrostatic potential in that middle, with spin–orbit coupling in the valence edge. It and the interface energy are means of the cell's two interfaces. The interface energy is against the bulk semiconductor and the strained contact, whose strain energy is the learned potential's, at the chemical potentials given, which are in the middle of any range that is left free, and against the pure element for any added atoms. That with no reservoir has each cell at the potentials that favour it least, of those that the two crystals allow. A relaxation has settled once its forces are under 0.12 eV/Å and the next step promises under 0.03 eV, or once they are under 0.35 eV/Å and two steps have gained under 0.03 eV.", "check_against_measurements": {"summary": "The calculated electron barriers were compared with 84 published values, for cleanly laid metals and a few silicides on 16 semiconductors, and their difference between two semiconductors under one contact was 0.42 eV off (root mean square), or 0.38 eV without two partly finished cases. Diamond, SiC, GaN and ZnO were then set aside, as their barriers had been 0.6 to 1.2 eV off in separate checks of changing the contact, and on the other eleven it was 0.30 eV off, against 0.58 eV for predicting none, with barriers that were 0.16 eV too low on average, and nearly 0.4 eV on ZnS, ZnTe and CdTe. The difference between two contacts on one III–V crystal was worse than predicting none, and so was that between two nitrides or other such compounds on Si or Ge. On Ge, counting a later comparison, six of the seven contacts that were calculated under 0.35 eV measure 0.49 to 0.60. The ordered alloys, InAs, GaSb, AlSb, AlP, BP, BAs, BeTe, CdSe, the polar faces of CdS, compound contacts on any of these but Si and Ge, hole barriers, interface energies and the effect of changing the face are unchecked.", "properties": {"electron barrier": {"bar": "missed, with an error in a change of 0.42 eV, against a bar of 0.40 and 1.50 for predicting no change, once two partly finished cases are counted", "least_change_taken_as_resolved": "0.45 eV"}}, "failed": {"a barrier's change between two contacts on one III–V crystal": "an error in a change of 0.22 eV, against a bar of 0.40 and 0.17 for predicting no change", "a barrier's change between two nitrides or other such compounds on Si or Ge": "an error in a change of 0.36 eV, against a bar of 0.40 and 0.26 for predicting no change"}}, "known_limit": "Where our DFT code holds a lanthanide's 4f shell in the core, it uses pslibrary's PAW files with an added f projector. That projector was set by agreement with VASP, so a repeat in VASP isn't wholly independent.", "notes": ["with one cell, the barrier is that of the arrangement found, and another search could give a different one", "the 4f electrons of Er are held in the core, as for a trivalent atom", "every interface is clean and at 0 K; the search lets the outer 3 to 4 Å of each crystal mix, which for a reactive metal can take up most or all of the contact, as that may be only 11 Å thick", "the search is short and can miss the lowest arrangement, and the barriers have no image lowering or band bending", "the k-mesh is shifted to leave out the zone's centre, so states at a band's very edge aren't sampled; a negative barrier means that the Fermi level lies in the band, and its size is rough", "VASP supplied the band edges' small steps from the k-mesh to the true extrema, and the spin–orbit shift", "the learned potential was given Y in place of Er"], "caution": "Some of these results are doubtful; see the notes after them.", "electron_barrier_eV": 1.37, "hole_barrier_eV": 0.58, "hse06_band_gap_eV": 1.95, "interface_energy_J_per_m2": 0.02, "interface_energy_with_no_reservoir_J_per_m2": 1.43, "values_are": "means over the cells", "cells_without_a_result": 0, "barrier_standard_error_eV": 0.14, "barrier_standard_error_is": "from the 0.14 eV by which such a contact's cells usually scatter", "chemical_potentials_against_the_elements_eV": {"B": -0.48, "P": -0.48, "Er": -0.9, "Si": -0.9}, "cells": [{"contact_face": "(111)", "contact_strains_percent": [0.5, -5.4], "area_angstrom2": 29.0, "formula": "B24Er9P29Si6", "electron_barrier_eV": 1.37, "hole_barrier_eV": 0.58, "interface_energy_J_per_m2": 0.02, "rough_electron_barriers_at_the_semiconductors_upper_and_lower_faces_from_the_field_in_its_middle_eV": [1.23, 1.5], "k_mesh": [6, 6, 1], "largest_force_eV_per_angstrom": 0.081, "relaxation_settled": true, "thickest_mixed_layer_angstrom": 1.0, "contact_atoms": 15, "contact_atoms_over_3.6_angstrom_from_the_semiconductors": 5, "structure_from_the_learned_potential": {"lattice_angstrom": [[3.205, 4.532, 0.0], [-3.205, 4.532, 0.0], [-0.352, -0.704, 33.682]], "species": ["Er", "Si", "P", "Er", "Er", "P", "B", "B", "P", "P", "P", "P", "B", "B", "B", "P", "B", "P", "B", "P", "B", "P", "B", "P", "B", "P", "B", "P", "B", "P", "B", "P", "B", "P", "B", "P", "B", "P", "B", "P", "B", "P", "B", "P", "B", "P", "B", "P", "B", "P", "P", "B", "B", "P", "P", "P", "Er", "P", "Er", "Si", "Er", "Si", "Si", "Er", "Er", "Si", "Si", "Er"], "cartesian_positions_angstrom": [[-0.588, 6.011, -13.54], [0.527, 3.407, -13.422], [0.314, 1.592, -11.806], [-1.75, 3.386, -11.193], [1.442, 4.472, -10.748], [-0.978, 6.134, -10.644], [1.546, 6.722, -8.854], [-1.537, 6.832, -8.818], [-0.053, 3.296, -8.81], [0.045, 7.992, -8.754], [1.582, 5.651, -7.254], [-1.575, 5.664, -7.233], [-0.007, 4.498, -7.216], [0.019, 0.044, -7.177], [1.615, 2.275, -5.621], [0.007, 7.946, -5.602], [-1.61, 2.261, -5.621], [-0.002, 3.39, -5.609], [0.0, 0.0, -4.006], [-1.602, 5.665, -4.006], [0.0, 4.532, -4.006], [1.602, 5.665, -4.006], [1.602, 2.266, -2.403], [0.0, 7.931, -2.403], [1.602, 6.798, -2.403], [0.0, 3.399, -2.403], [3.205, 4.532, -0.801], [-1.602, 5.665, -0.801], [0.0, 4.532, -0.801], [1.602, 5.665, -0.801], [1.602, 2.266, 0.801], [0.0, 7.931, 0.801], [-1.602, 2.266, 0.801], [0.0, 3.399, 0.801], [0.0, 0.0, 2.403], [-1.602, 5.665, 2.403], [0.0, 4.532, 2.403], [1.602, 5.665, 2.403], [1.602, 2.266, 4.006], [0.0, 7.931, 4.006], [1.602, 6.798, 4.006], [0.0, 3.399, 4.006], [-0.008, 0.001, 5.628], [-1.6, 5.657, 5.607], [0.004, 4.529, 5.607], [1.596, 5.673, 5.61], [-1.623, 2.277, 7.206], [-0.006, 3.387, 7.206], [-1.592, 6.769, 7.211], [-0.006, 7.934, 7.252], [1.601, 5.735, 8.823], [-0.039, 0.057, 8.844], [0.135, 4.455, 8.844], [-1.615, 5.651, 8.856], [0.924, 2.892, 10.207], [-0.385, 8.392, 10.709], [1.694, 6.607, 11.49], [-0.508, 4.91, 12.225], [1.567, 3.142, 13.266], [0.407, 5.889, 14.009], [-1.632, 3.963, 14.617], [-0.539, 1.295, 14.598], [2.448, 4.151, 16.471], [0.323, 6.014, 16.792], [0.314, 2.35, 17.31], [-1.805, 4.219, 17.551], [1.2, 7.058, 19.359], [2.29, 4.388, 19.457]]}, "structure_relaxed_in_r2scan": {"lattice_angstrom": [[3.205, 4.532, 0.0], [-3.205, 4.532, 0.0], [-0.274, -0.781, 33.534]], "species": ["Er", "Si", "P", "Er", "Er", "P", "B", "B", "P", "P", "P", "P", "B", "B", "B", "P", "B", "P", "B", "P", "B", "P", "B", "P", "B", "P", "B", "P", "B", "P", "B", "P", "B", "P", "B", "P", "B", "P", "B", "P", "B", "P", "B", "P", "B", "P", "B", "P", "B", "P", "P", "B", "B", "P", "P", "P", "Er", "P", "Er", "Si", "Er", "Si", "Si", "Er", "Er", "Si", "Si", "Er"], "cartesian_positions_angstrom": [[-0.624, 6.087, -13.464], [0.522, 3.506, -13.385], [0.291, 1.625, -11.755], [-1.743, 3.413, -11.148], [1.452, 4.471, -10.716], [-0.964, 6.121, -10.641], [1.54, 6.718, -8.853], [-1.531, 6.832, -8.824], [-0.05, 3.289, -8.809], [0.039, 7.995, -8.748], [1.583, 5.643, -7.241], [-1.575, 5.659, -7.235], [-0.001, 4.489, -7.223], [0.016, 0.042, -7.179], [1.617, 2.272, -5.622], [0.009, 7.943, -5.601], [-1.612, 2.255, -5.62], [-0.004, 3.383, -5.611], [0.0, 0.0, -4.006], [-1.602, 5.665, -4.006], [0.0, 4.532, -4.006], [1.602, 5.665, -4.006], [1.602, 2.266, -2.403], [0.0, 7.931, -2.403], [1.602, 6.798, -2.403], [0.0, 3.399, -2.403], [3.205, 4.532, -0.801], [-1.602, 5.665, -0.801], [0.0, 4.532, -0.801], [1.602, 5.665, -0.801], [1.602, 2.266, 0.801], [0.0, 7.931, 0.801], [-1.602, 2.266, 0.801], [0.0, 3.399, 0.801], [0.0, 0.0, 2.403], [-1.602, 5.665, 2.403], [0.0, 4.532, 2.403], [1.602, 5.665, 2.403], [1.602, 2.266, 4.006], [0.0, 7.931, 4.006], [1.602, 6.798, 4.006], [0.0, 3.399, 4.006], [-0.012, 0.002, 5.63], [-1.604, 5.658, 5.61], [0.0, 4.531, 5.608], [1.594, 5.673, 5.612], [-1.625, 2.281, 7.206], [-0.011, 3.393, 7.21], [-1.6, 6.773, 7.217], [-0.01, 7.934, 7.257], [1.598, 5.734, 8.831], [-0.043, 0.052, 8.851], [0.114, 4.471, 8.85], [-1.628, 5.651, 8.859], [0.902, 2.906, 10.208], [-0.376, 8.366, 10.712], [1.715, 6.595, 11.493], [-0.508, 4.894, 12.225], [1.601, 3.205, 13.244], [0.417, 5.939, 13.99], [-1.619, 3.995, 14.584], [-0.514, 1.324, 14.547], [2.457, 4.152, 16.428], [0.34, 6.022, 16.757], [0.326, 2.36, 17.222], [-1.785, 4.232, 17.485], [1.226, 7.041, 19.314], [2.348, 4.394, 19.383]]}}], "notes_on_the_results": {"notes": ["in cell 1 the two interfaces together are rich in the semiconductor's anions, as the search could choose among a face's endings and add atoms; a real contact with fewer to draw on could have another barrier", "the search could add or remove atoms at the chemical potentials given, as if from a reservoir, and the interface energy includes what that gained; had the two crystals been their only source, with pure elements left over, the same cells would give 1.43 J/m², or less if those elements reacted in turn"]}, "run_times": ["structure search with the learned potential PET-MAD, 3 runs (68 to 139 atoms): 303 to 987 s each on 16 vCPUs (AMD EPYC).", "r²SCAN relaxation in our DFT code (68 atoms): 73 s on 16 vCPUs (Intel Xeon).", "r²SCAN single point in our DFT code (68 atoms): 173 s on 16 vCPUs (Intel Xeon)."]}